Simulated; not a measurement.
{"formula": "Sr6Al7O16", "space_group": "I-43d", "property": "surface energy and work function", "of": {"face": "(1 1 0)", "termination": "half a plane of Al2O4, with Al at 0.30 Å, O at 0.73 Å, SrO2 at 0.96 Å, AlO at 1.13 Å, Sr at 1.27 Å, 2 O at 1.67 Å, Sr2Al at 2.21 Å, 2 O at 2.75 Å, Sr at 3.14 Å, AlO at 3.28 Å, SrO2 at 3.46 Å, O at 3.68 Å, Al at 4.11 Å and Al2O4 at 4.39 Å beneath it as cut"}, "method": {"name": "r²SCAN on a slab", "program": "dft", "known_error": "In our r²SCAN tests, work functions were 0.2 eV too low on average and up to 0.7 (37 faces of 16 crystals), and five elements' mean surface energies within 21% of measurement; compounds' are untested."}, "notes": ["The surface stress is rough: in our test on one face of a metal, it went from 0.8 to 1.9 N/m with the mesh and the thickness.", "The cut leaves half of one plane on each side, and a face that ends in a whole plane can have very different values.", "The cut breaks 9.3 Sr–O (2.48 to 2.62 Å) and 5.6 Al–O (1.73 to 1.78 Å) bonds per nm², for the two new faces together.", "The slab is bare and stoichiometric. A learned potential (PET-OMat) chose its cut and starting positions, from which r²SCAN relaxed it. A reconstruction may have been missed, and no other thickness was tried."], "caution": "Some of these results are doubtful; see the notes after them.", "values": {"surface_energy_J_per_m2": 1.27, "work_function_eV": 3.3, "tensile_surface_stress_averaged_over_directions_N_per_m": 0.9, "outer_atoms_move_out_from_slab_middle_A": {"Al": -0.57, "O": {"least": -0.71, "greatest": -0.35}}}, "structure": {"cell": {"a": 12.351}, "sites": [["Sr", "24d", 0.1068, 0, 0.25], ["Al", "12a", 0.375, 0, 0.25], ["Al", "16c", 0.2339, 0.2339, 0.2339], ["O", "16c", 0.0646, 0.0646, 0.0646], ["O", "48e", 0.0366, 0.0447, 0.6473]], "relaxed_in": "r²SCAN", "starting_structure": "a guess, made by putting other elements into another crystal's structure, and relaxing or resizing it with learned potentials", "slab": {"atoms": 116, "thickness_A": 17.5, "surface_cell": {"a": 10.7, "b": 10.7, "gamma": 109.5}}}, "ground_state": {"method": "r²SCAN", "program": "dft", "energy_above_hull_meV_per_atom": 0, "magnetic_order": "none"}, "notes_on_the_results": {"notes": ["Relaxing forms new Al–O bonds of 1.83 Å in place of severed ones.", "It moves O atoms by up to 1.8 Å, so the values are of a face that has rearranged, and may no longer end as it was cut.", "The slab has a gap of 0.15 eV, at whose middle the Fermi level is taken.", "Another cut of this face gives 1.2 J/m², as the mean of its two sides.", "Another cut of this face gives 1.18 J/m², as the mean of its two sides.", "The remaining notes are on the crystal's structure and ground state.", "The ground state's Fermi level lies about 0.9 eV above a gap of about 3.8 eV, with 2 electrons between them for every 58 atoms."]}, "run_times": {"this_property": ["The learned potential PET-OMat, first guess at the structure, which DFT may not use (58 atoms): 11 s on 4 vCPUs (AMD EPYC).", "The learned potential PET-OMat, screening and relaxations of candidate slabs, 6 runs: from 8 s (at most 112 atoms) to 20 min (at most 200 atoms, 5 faces) on 16 vCPUs, summing to 28 min.", "r²SCAN relaxation in a fixed cell, 6 runs (cell with vacuum): from 2.4 min (116 atoms, 9 k-points, 8 steps) to 22 min (174 atoms, 12 k-points, 10 steps) on 16 vCPUs (Intel Xeon), summing to 64 min.", "r²SCAN single point, 9 runs: from 3.1 min (116 atoms, 25 k-points, cell with vacuum) to 25 min (174 atoms, 24 k-points, cell with vacuum) on 16 vCPUs, summing to 76 min.", "r²SCAN single point with band energies (116 atoms, 36 k-points, bands at 14 k-points, cell with vacuum): 12 min on 16 vCPUs (Intel Xeon).", "Together these used 48 vCPU-hours.", "These runs were for 6 cuts of its faces together."]}}